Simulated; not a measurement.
{"formula": "Bi6Cu3S10I", "space_group": "Pnma", "property": "the gap and the moments in HISS, a hybrid with two range separations", "method": {"name": "a middle-range hybrid, starting from the crystal as relaxed in r²SCAN", "program": "dft", "run_in": "HISS", "in_general": "HISS has exact exchange only at middle range (Lucero et al., 2012). Spin–orbit coupling and zero-point motion are left out. Allowing for those, in our tests it usually beat HSE06 in main-group semiconductors above 1.5 eV (tetrahedral ones mostly within 0.3), copper and silver halides, and wide-gap ionic crystals, though there it stays too narrow. Narrower gaps were too wide, and transition-metal oxides' by up to 3 eV. The DFT code gives the levels and the moments, and our own scripts find the band edges among them.", "caveats": ["Spin–orbit coupling, which is left out, may narrow or close this gap. In our tests on 266 insulators with bismuth, pooled over methods from PBE and r²SCAN to hybrids and G₀W₀, it took 0.45 eV off the gap in the median, and up to 1.7.", "The authors of HISS fitted its three parameters partly to the band gaps of a small set of solids, and this crystal may have been among them."]}, "notes": ["The DFT code calculated the crystal as relaxed in r²SCAN, with no atom moved, in HISS, which has exact exchange only at middle range, on PBE: at most 36%, where two electrons are 0.8 Å apart, and none where they meet or are far apart."], "values": {"band_gap_by_HISS_in_eV": 1.68, "excess_of_the_least_direct_gap_over_the_band_gap_by_HISS_in_eV": 0}, "structure": {"cell": {"a": 17.615, "b": 4.001, "c": 27.487}, "sites": [["Bi", "4c", 0.0132, 0.25, 0.1483], ["Bi", "4c", 0.1341, 0.25, 0.7413], ["Bi", "4c", 0.2427, 0.25, 0.3441], ["Bi", "4c", 0.339, 0.25, 0.0744], ["Bi", "4c", 0.4013, 0.25, 0.507], ["Bi", "4c", 0.4547, 0.25, 0.9374], ["Cu", "4c", 0.0528, 0.25, 0.3124], ["Cu", "4c", 0.3178, 0.25, 0.6146], ["Cu", "4c", 0.3394, 0.25, 0.7505], ["S", "4c", 0.0311, 0.25, 0.9473], ["S", "4c", 0.0817, 0.25, 0.5121], ["S", "4c", 0.1341, 0.25, 0.0783], ["S", "4c", 0.1468, 0.25, 0.8365], ["S", "4c", 0.1955, 0.25, 0.6344], ["S", "4c", 0.2401, 0.25, 0.249], ["S", "4c", 0.3788, 0.25, 0.83], ["S", "4c", 0.4, 0.25, 0.6792], ["S", "4c", 0.4716, 0.25, 0.2516], ["S", "4c", 0.4775, 0.25, 0.1154], ["I", "4c", 0.2514, 0.25, 0.9545]], "relaxed_in": "r²SCAN", "starting_structure": "a measured one from the Crystallography Open Database"}, "notes_on_the_results": {"notes": ["Band gap (HISS): 1.68 eV, direct, at Γ. Spin–orbit coupling, which is left out, may narrow or close this gap. In our tests on 266 insulators with bismuth, pooled over methods from PBE and r²SCAN to hybrids and G₀W₀, it took 0.45 eV off the gap in the median, and up to 1.7. r²SCAN's own gap is 0.77 eV, and direct."]}, "run_times": {"this_calculation": ["HISS single point (80 atoms, 4 k-points): 25 min on 32 vCPUs (Intel Xeon)."]}}